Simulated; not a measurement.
{"formula": "YAsO4", "space_group": "I4_1/amd", "property": "point defect", "of": {"defect": "Mg on Y's site"}, "method": {"name": "r²SCAN supercell at one k-point, searched from several starting structures in PBEsol, relaxed in VASP, given its energies by single points in our DFT code, corrected for its size, and set against HSE06's band edges", "program": "VASP 6.6.1 for the supercells' structures, with our DFT code for their energies, our DFT code for the band edges and the permittivity, and pydefect 0.10.1 for the correction", "known_error": "Twenty-four acceptors' levels were 0.26 eV from measured ones on average, and mostly too deep, and localised holes were up to 0.8 eV too deep; formation energies were 0.5 eV off for Schottky and Frenkel pairs, nearly all in halides, and a like calculation of neutral oxygen vacancies was 0.8 eV off. All those tests but the oxygen vacancies' had VASP's energies for the supercells, and not our DFT code's. The cells weren't relaxed again in our DFT code, which would usually change the energies only slightly. A capture's relaxation and emission peak are more sensitive to that."}, "notes": ["Charges from +1 to −1 were calculated, in a supercell of 48 atoms whose images lie 9.5 Å apart. There, at one mean-value k-point, away from Γ, VASP relaxed ten defect structures with PBEsol, and then, with r²SCAN, the best at each charge that the defect held. A relaxation stops, often at its first step in the second functional, once it is predicted to gain under 4 meV more in the first or 8 meV in the second, and that gain is counted. One that runs out of steps may have up to 50 meV left. The size correction (after Kumagai and Oba) uses a static permittivity of 8.9 to 10.2 by axis.", "The remaining notes are on the crystal's structure and ground state.", "The gap in r²SCAN is typically 20 to 30% too narrow, by our tests."], "caution": "Some of these results are doubtful; see the notes after them.", "structure": {"origin_choice": 2, "cell": {"a": 7.067, "c": 6.297}, "sites": [["Y", "4a", 0, 0.75, 0.125], ["As", "4b", 0, 0.25, 0.375], ["O", "16h", 0, 0.0686, 0.2008]], "relaxed_in": "r²SCAN", "starting_structure": "a calculated one from the Materials Project"}, "values": {"host_band_gap_eV": 6.11, "stable_charges": [0, -1], "further_charges_may_be_stable": true, "transition_levels": [{"charges": "0/-1", "above_valence_band_eV": 1.5, "below_conduction_band_eV": 4.61, "kind": "hole localised at the defect"}], "formation_energy_with_fermi_level_at_valence_band_top_eV": {"0": 2.53, "-1": 4.04}, "formation_energy_with_fermi_level_in_mid_gap_eV": 0.98, "growth_for_these_energies": {"favours_the_defect": "most", "chemical_potentials_from_elements_at_0_K_eV": {"Mg": -5.41, "Y": -9.33}, "in_equilibrium_with": ["O₂ gas at 1000 K and 1 bar", "solid Mg₂As₂O₇ from the Materials Project"]}, "unpaired_electrons": {"0": 1, "-1": 0}, "capture_of_a_carrier": {"charge_before": 0, "captures": "electron", "zero_phonon_line_eV": 4.61, "relaxation_energy_eV": 1.25, "mean_phonon_energy_meV": 58, "huang_rhys_factor": 21.5, "classical_barrier_to_nonradiative_capture_eV": 2.24, "emission_peak_if_radiative_eV": 3.35, "emission_width_at_300_K_eV": 0.71}}, "ground_state": {"method": "r²SCAN", "program": "our DFT code", "energy_above_hull_meV_per_atom": 0, "magnetic_order": "none"}, "notes_on_the_results": {"notes": ["Aligned by the mean electrostatic potential, HSE06's valence-band top lies 0.83 eV below r²SCAN's, and its conduction-band bottom 0.43 eV above r²SCAN's, whose gap is 4.85 eV with the supercell's settings. Unless it is said below, a deep level stays put while those edges move, so its depth changes by that edge's shift.", "The formation energies and levels are from single points in our DFT code with r²SCAN, at the same k-point, on the structures that VASP relaxed: the perfect cell's and the defect's at charges of +1, 0 and −1, and also as the trapped hole distorts it. The elements' energies are our DFT code's too, as the chemical potentials are. The structures, the spins, the orbitals that decide which states count and the relaxation that follows a capture are VASP's. So are r²SCAN's own gap and band edges above, and the energy by which the perfect crystal traps a carrier, which therefore compares only roughly with the energies here.", "At the level (0/−1) the hole is localised on a single O (one with 1 As, 1 Mg and 1 Y neighbours). Its energy is taken from the orbital that it empties, in the distorted cell with that orbital filled, since r²SCAN would spread it out, and moves with the valence-band top from r²SCAN to HSE06. It isn't known whether the defect can turn positive, since no starting structure put a second hole into the first one's distortion.", "At a charge of −1, it has 8 O at 2.22 to 2.45 Å, where Y had 8 O at 2.30 to 2.42 Å. At a charge of 0 the defect has the localised hole. 74% of its orbital is on one O, with 14% in all on two more O nearby. The first O's bond to As, of 1.69 Å, lengthens by 0.06 Å, its bond to Y, of 2.26 Å, lengthens by 0.12 Å, and its bond to Mg, of 2.41 Å, lengthens by 0.55 Å. The O moves 0.38 Å relative to those neighbours.", "At a charge of 0 the defect can capture an electron from the conduction-band bottom, which frees 4.61 eV. The atoms then move, by 3.0 amu^½ Å in mass-weighted distance, and give 1.25 eV to phonons, so the emission peaks at 3.35 eV. Of that relaxation, 0.36 eV is the correction for the cell's size, mostly for the ions' polarisation beyond it. The motion and its forces are only those within the cell. By the forces that set off that motion, the phonons' mean energy is 58 meV, and so the Huang–Rhys factor is 22. That makes the band 0.64 eV wide at half its height in the cold, and 0.71 eV at 300 K. The two states' parabolas cross 2.2 eV up, which is the classical barrier to capture without light. Any error in HSE06's gap passes into these energies. Stiff modes rule the phonons' mean energy, so the Huang–Rhys factor is a lower bound. The electron is taken from its band's edge, though by this method it first traps itself in this crystal, by 0.84 eV, which would lower the zero-phonon line by as much. In our tests in GaN, this method's emission peaks were 0.15 to 0.9 eV too low.", "These further numbers aren't settled. A state at a charge of +1 isn't counted, since this method can't put a further, loosely held hole on the same footing as the trapped first one. If it is counted, then by r²SCAN's own states, at +1, 0 and −1, without the trapped one, (+1/−1) lies 0.27 eV above the valence-band top.", "By this method a hole also traps itself in the perfect crystal, by 0.55 eV, so no more than the rest of its depth binds it to the defect.", "O₂ is taken as no richer than at 1000 K and 1 bar, and all else is at 0 K. With the Fermi level less than 2.07 eV below the conduction-band bottom its energy is below zero, so it would form until it had pushed the Fermi level back.", "Only the nearest neighbours are listed, so longer bonds may be left out. HSE06 often makes so wide a gap too narrow, by a few tenths of an eV or, in the widest, by over 2 eV, so levels may lie further from one edge or both than is given, and one just inside the true gap may be missed. The edges' error also passes into the formation energies of charged states, and of those with a shallow or localised carrier."]}, "run_times": {"this_property": ["Our DFT code, r²SCAN single point, 6 runs: from 3 s (12 atoms, 4×4×4 k-mesh) to 16 s (48 atoms, 1 k-point) on 4 vCPUs (Intel Xeon), summing to 56 s.", "Our DFT code, HSE06 single point with band energies (12 atoms, 32 k-points, bands at 2 k-points): 23 s on 16 vCPUs (AMD EPYC).", "Our DFT code, r²SCAN single point with band energies (12 atoms, 5×5×5 k-mesh, bands at 4 k-points): 7 s on 4 vCPUs (AMD EPYC).", "Our DFT code, r²SCAN DFPT Γ-point phonons, permittivity and Born charges with their ground state (12 atoms, 4×4×4 k-mesh, further k-points of its own for the field's response): 17 s on 16 vCPUs (AMD EPYC).", "pydefect, finite-size charge corrections, 17 runs: 2 to 4 s each on 4 vCPUs, summing to 43 s.", "Our DFT code, r²SCAN single point with band energies (12 atoms, 5×5×5 k-mesh, bands at 14 k-points): 17 s on 4 vCPUs (Intel Xeon).", "Its runs, timed or not, include those on the perfect crystal, and any on an element, but not those behind its hull of competing phases."]}}